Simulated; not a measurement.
{"material": "amorphous SiO₂/largely crystalline HfO₂ with an oxide layer of 50% Mg and 50% Tm, at 3.6×10¹⁴ cations/cm²", "family": "thinner and thicker dipole layers between amorphous silica and largely crystalline hafnia", "design": {"dopant": "Mg", "codopant": "Tm", "share": 50, "cations": 4}, "added_cations_1e14_per_cm2": {"Mg": 1.81, "Tm": 1.81}, "method": "Learned potentials made this structure. NEP89 quenched the two films, and PET-MAD relaxed them, and then, with every mass set to 25 u, melted the middle of the stack at 5000 K, held it at 3200 K for 4.5 ps, cooled it to 1400 K in 9 ps and then to 100 K, and relaxed it. r²SCAN in our DFT code at 500 eV (PAW, Γ point, dipole correction) then relaxed it for up to 12 steps, towards 0.12 eV/Å. Atoms tagged 0 stayed where the potentials put them, and those tagged 2 moved as one body. The undoped stacks' and crystalline oxides' values were calculated beforehand in our DFT code, with the same PAW files. A threshold shift is the vacuum step of a blank, which is the same stack with a layer of HfO₂, less this stack's. The learned potential is poor for open 4f shells, so it melted Lu in place of Tm, and only the DFT relaxation tells the two apart. There Tm is trivalent, with its 4f electrons held in the core, so their levels are left out of the gap. The blank's layer has as many cations as this one. What HSE06 adds to the blank is taken from a blank with eight. No cell was tested for whether bonds still join the silica to the hafnia.", "check_against_measurements": "At this dose the method failed its check. With La, Al and Y, mean shifts from the blank were 0.165 V off, where predicting no shift gives 0.166, though the three came out in the measured order. From the stack with no layer, which wasn't the check's zero, they were 0.05 V off. The measured values were interpolated or scaled from other doses, and the other elements and quantities are unchecked at this one. Measured with Mg alone, in other stacks: −0.2 V (Ritzenthaler et al., ICICDT 2015) and −0.5 V (Sato et al., VLSI Symposium 2008), both at unknown doses. No measured shift was compared for Tm.", "limits": "There is no silicon channel, gate metal or fixed charge, and the layer was put at the interface by hand. The potentials have no explicit long-range electrostatics. PET-MAD's energies favour large dipoles more than r²SCAN's do, so it probably exaggerates differences between layers. The slab's free faces can set its gap. The melt's height is fixed by an assumed volume for each oxide, which the added thickness mostly repeats.", "note": "This is one small glass. Its step scatters from glass to glass by 0.6 to 1.2 V, depending on the layer, so only the mean of many is a prediction. A state's shares are as our DFT code divides it among the atoms, and another division would give other shares.", "caution": "Some of these results are doubtful; see the notes after them.", "zero_of_the_shifts": "The blank only adds HfO₂ to HfO₂, which should shift nothing, yet its vacuum step lies 0.21 ± 0.05 V from that of the stack with no layer, for an unknown cause. So the zero of these shifts is unsure by about that much, and those from the blank were mostly more negative than the measured ones.", "threshold_shift_of_all_cells_V": {"mean": -0.26, "standard_error": 0.084, "cells": 127, "mean_from_the_stack_with_no_layer": -0.047}, "r2SCAN": {"vacuum_step_hafnia_less_silica_eV": -1.538, "slab_gap_eV": 4.366, "highest_filled_state_shares": {"O": 0.94, "Si": 0.04, "Hf": 0.0, "Tm": 0.0, "Mg": 0.02}, "lowest_empty_state_shares": {"O": 0.41, "Si": 0.01, "Hf": 0.56, "Tm": 0.0, "Mg": 0.01}, "threshold_shift_V": -0.033, "largest_force_left_eV_per_angstrom": 0.088, "dopants": {"Mg": {"effective_coordination_number": 3.4, "oxygen_bond_angstrom": 2.006, "share_of_its_oxygens_on_Si": 0.71, "share_of_its_oxygens_on_Hf": 0.57}, "Tm": {"effective_coordination_number": 6.13, "oxygen_bond_angstrom": 2.265, "share_of_its_oxygens_on_Si": 0.45, "share_of_its_oxygens_on_Hf": 0.73}}, "Si_O_Si_bridges": 42, "oxygens_on_one_Si": 12, "O_O_bonds": 0}, "structure_from_the_learned_potentials": {"cell_angstrom": [10.5, 10.5, 27.0], "elements": "O O O O O Si Si O O O O O O O Si O O Si O O O Si Si Si Si O O Si O O O Si O Si O O O O O O O Si O O O Si O Si O O Si Si O O Si O Si O O Si Si O O O Si O Si O O Si O Si Hf Hf Hf Hf Hf O O O O Hf O O Hf O Hf Hf Hf O O O O Hf O Hf O O O O O O O O O O O O O O O Hf Hf O Hf O Hf O O O Hf O Hf O O O O Hf O Hf O Hf Hf Hf O O O O O O O O O Hf Tm O Mg Tm Mg O O O O", "tags": "111011110011111000011110100010110000011011011000010000010010110001100001212121212122212122111222111222212211211212212212111122111111212212212211111111111", "positions_angstrom": [[3.799, 8.806, 12.136], [2.412, 7.651, 10.3], [1.947, 4.525, 9.909], [6.349, 4.383, 5.578], [6.732, 9.124, 8.922], [3.134, 7.316, 11.747], [1.336, 4.037, 11.33], [6.316, 8.083, 13.996], [3.03, 7.819, 5.931], [0.044, 4.913, 8.309], [0.12, 10.445, 10.134], [8.22, 2.624, 11.831], [7.909, 0.5, 10.297], [3.931, 7.151, 14.58], [3.032, 10.188, 11.727], [4.617, 9.996, 6.099], [5.6, 1.878, 5.585], [1.66, 4.864, 8.365], [2.139, 3.711, 7.333], [2.79, 3.628, 12.043], [7.241, 8.603, 11.487], [7.979, 2.132, 10.311], [2.492, 8.897, 9.243], [7.954, 4.515, 5.843], [4.93, 8.442, 14.684], [3.749, 8.804, 8.28], [10.024, 2.492, 7.264], [2.183, 3.877, 5.712], [6.683, 2.801, 9.665], [4.959, 3.397, 7.658], [1.575, 10.156, 12.381], [9.701, 2.401, 12.478], [3.728, 3.622, 5.282], [8.817, 10.15, 5.979], [9.662, 0.844, 5.247], [1.021, 2.878, 5.117], [1.15, 9.013, 8.278], [4.972, 3.062, 13.034], [6.477, 6.573, 9.223], [2.187, 6.271, 7.77], [9.075, 6.765, 14.435], [4.055, 2.571, 11.778], [5.723, 0.973, 8.057], [9.125, 8.626, 9.593], [2.86, 10.227, 10.12], [6.803, 7.678, 8.13], [1.872, 5.429, 5.304], [10.202, 9.527, 8.761], [5.679, 7.827, 6.961], [3.822, 1.006, 12.256], [5.149, 3.364, 6.03], [10.038, 2.383, 5.637], [9.385, 9.998, 7.48], [8.171, 4.303, 7.458], [5.798, 0.552, 6.475], [4.307, 2.46, 10.155], [9.48, 3.697, 8.206], [8.848, 3.365, 5.097], [0.358, 5.062, 12.1], [4.233, 8.568, 6.766], [7.769, 9.371, 10.131], [9.184, 2.892, 9.547], [7.244, 10.468, 6.096], [8.555, 5.945, 5.326], [9.135, 7.288, 6.046], [0.477, 2.672, 11.463], [5.357, 2.374, 8.863], [8.223, 7.359, 7.404], [0.26, 7.228, 6.223], [1.817, 6.752, 6.259], [8.934, 8.699, 5.244], [0.068, 10.167, 11.774], [1.12, 1.473, 21.467], [5.294, 1.555, 17.73], [3.714, 3.224, 20.382], [8.292, 8.4, 13.409], [8.962, 6.724, 20.359], [3.874, 10.427, 18.145], [2.598, 4.972, 20.087], [6.496, 10.372, 17.879], [7.843, 4.974, 20.074], [5.4, 4.905, 17.721], [5.085, 3.228, 21.856], [7.527, 10.218, 21.892], [6.379, 1.472, 21.478], [8.408, 9.879, 14.597], [3.715, 6.725, 20.379], [0.039, 5.103, 14.06], [8.96, 10.223, 20.358], [2.271, 3.221, 21.903], [6.922, 4.909, 16.08], [6.702, 1.574, 15.897], [2.096, 8.568, 16.385], [6.379, 4.973, 21.476], [10.329, 3.223, 21.834], [1.124, 4.971, 21.469], [1.831, 4.46, 14.626], [9.284, 6.481, 18.097], [9.542, 4.741, 16.061], [5.124, 1.48, 19.897], [5.125, 8.474, 19.895], [7.528, 6.724, 21.89], [2.27, 6.724, 21.896], [6.668, 6.502, 17.988], [7.844, 8.473, 20.071], [10.371, 1.477, 19.877], [9.28, 1.628, 16.182], [9.148, 3.228, 18.199], [10.372, 8.477, 19.879], [4.87, 8.409, 16.375], [1.536, 1.01, 16.536], [6.381, 8.471, 21.474], [8.182, 6.484, 16.447], [7.527, 3.225, 21.892], [1.123, 8.474, 21.467], [2.201, 6.574, 12.801], [3.712, 10.227, 20.378], [5.083, 10.227, 21.85], [6.546, 3.18, 17.934], [2.269, 10.224, 21.9], [3.038, 10.27, 16.346], [4.362, 9.992, 14.606], [5.976, 8.376, 18.003], [4.148, 4.97, 16.09], [10.33, 6.725, 21.833], [5.084, 6.725, 21.855], [7.643, 8.413, 16.69], [7.98, 3.194, 16.485], [4.111, 6.714, 18.235], [3.105, 6.892, 16.51], [4.015, 3.26, 18.219], [0.078, 4.903, 17.854], [8.961, 3.224, 20.359], [0.023, 1.497, 17.755], [2.596, 1.476, 20.084], [10.372, 4.972, 19.881], [1.175, 3.199, 17.923], [2.599, 8.477, 20.086], [5.122, 4.978, 19.896], [9.268, 10.406, 18.122], [10.328, 10.229, 21.832], [7.843, 1.473, 20.081], [4.076, 1.72, 16.029], [8.051, 10.445, 16.461], [3.676, 5.182, 13.591], [9.818, 0.814, 12.648], [5.142, 1.443, 14.364], [2.651, 3.36, 16.451], [6.008, 7.108, 10.929], [9.706, 3.32, 13.812], [9.842, 8.811, 12.234], [4.456, 6.338, 11.743], [1.638, 5.691, 17.008]]}, "structure_after_r2SCAN": {"cell_angstrom": [10.5, 10.5, 27.0], "elements": "O O O O O Si Si O O O O O O O Si O O Si O O O Si Si Si Si O O Si O O O Si O Si O O O O O O O Si O O O Si O Si O O Si Si O O Si O Si O O Si Si O O O Si O Si O O Si O Si Hf Hf Hf Hf Hf O O O O Hf O O Hf O Hf Hf Hf O O O O Hf O Hf O O O O O O O O O O O O O O O Hf Hf O Hf O Hf O O O Hf O Hf O O O O Hf O Hf O Hf Hf Hf O O O O O O O O O Hf Tm O Mg Tm Mg O O O O", "tags": "111011110011111000011110100010110000011011011000010000010010110001100001212121212122212122111222111222212211211212212212111122111111212212212211111111111", "positions_angstrom": [[3.673, 8.882, 12.197], [2.333, 7.696, 10.365], [2.097, 4.47, 9.838], [6.349, 4.383, 5.578], [6.771, 9.158, 8.874], [3.044, 7.393, 11.828], [1.497, 3.994, 11.248], [6.702, 7.801, 13.763], [3.03, 7.819, 5.931], [0.044, 4.913, 8.309], [0.122, 10.581, 10.024], [8.248, 2.749, 11.83], [7.914, 0.552, 10.311], [4.278, 7.289, 14.363], [3.073, 10.301, 11.683], [4.617, 9.996, 6.099], [5.6, 1.878, 5.585], [1.66, 4.864, 8.365], [2.139, 3.711, 7.333], [2.941, 3.617, 11.982], [7.326, 8.665, 11.439], [8.005, 2.185, 10.325], [2.487, 8.897, 9.245], [7.954, 4.515, 5.843], [5.427, 8.446, 14.454], [3.749, 8.804, 8.28], [10.024, 2.492, 7.264], [2.183, 3.877, 5.712], [6.712, 2.816, 9.643], [4.959, 3.397, 7.658], [1.635, 10.549, 12.318], [9.764, 2.566, 12.456], [3.728, 3.622, 5.282], [8.817, 10.15, 5.979], [9.662, 0.844, 5.247], [1.021, 2.878, 5.117], [1.15, 9.013, 8.278], [5.206, 3.129, 12.867], [6.469, 6.626, 9.268], [2.187, 6.271, 7.77], [9.598, 6.93, 14.246], [4.196, 2.581, 11.708], [5.723, 0.973, 8.057], [9.15, 8.645, 9.603], [2.887, 10.242, 10.082], [6.803, 7.678, 8.13], [1.872, 5.429, 5.304], [10.202, 9.527, 8.761], [5.679, 7.827, 6.961], [4.02, 1.022, 12.174], [5.149, 3.364, 6.03], [10.038, 2.383, 5.637], [9.385, 9.998, 7.48], [8.171, 4.303, 7.458], [5.798, 0.552, 6.475], [4.338, 2.453, 10.089], [9.48, 3.697, 8.206], [8.848, 3.365, 5.097], [0.577, 5.114, 11.915], [4.233, 8.568, 6.766], [7.797, 9.433, 10.08], [9.219, 2.907, 9.557], [7.244, 10.468, 6.096], [8.555, 5.945, 5.326], [9.135, 7.288, 6.046], [0.557, 2.7, 11.422], [5.392, 2.379, 8.836], [8.223, 7.359, 7.404], [0.26, 7.228, 6.223], [1.817, 6.752, 6.259], [8.934, 8.699, 5.244], [0.152, 10.401, 11.67], [1.824, 1.598, 21.178], [6.001, 1.723, 17.449], [4.419, 3.348, 20.093], [8.599, 8.407, 13.2], [9.667, 6.848, 20.069], [4.591, 10.528, 17.874], [3.302, 5.096, 19.797], [7.184, 10.538, 17.572], [8.547, 5.098, 19.785], [6.035, 5.031, 17.387], [5.79, 3.352, 21.566], [8.232, 10.342, 21.603], [7.084, 1.596, 21.189], [8.515, 9.936, 14.301], [4.42, 6.849, 20.09], [0.583, 5.358, 13.871], [9.665, 10.347, 20.068], [2.976, 3.345, 21.614], [7.531, 5.057, 15.785], [7.37, 1.733, 15.559], [2.702, 8.763, 16.277], [7.084, 5.097, 21.186], [11.034, 3.347, 21.544], [1.828, 5.095, 21.179], [2.249, 4.378, 14.459], [9.928, 6.604, 17.872], [10.15, 4.943, 15.82], [5.829, 1.604, 19.607], [5.829, 8.598, 19.606], [8.233, 6.848, 21.6], [2.975, 6.848, 21.606], [7.282, 6.639, 17.719], [8.548, 8.597, 19.782], [11.076, 1.601, 19.588], [9.957, 1.708, 15.855], [9.801, 3.33, 17.857], [11.077, 8.602, 19.59], [5.49, 8.452, 16.125], [2.243, 1.184, 16.297], [7.086, 8.595, 21.184], [8.797, 6.616, 16.24], [8.232, 3.349, 21.602], [1.828, 8.599, 21.177], [2.19, 6.66, 12.997], [4.417, 10.351, 20.089], [5.788, 10.351, 21.561], [7.231, 3.329, 17.572], [2.974, 10.348, 21.61], [3.718, 10.4, 16.107], [5.025, 10.038, 14.342], [6.651, 8.535, 17.72], [4.701, 5.076, 15.774], [11.035, 6.849, 21.544], [5.788, 6.849, 21.566], [8.324, 8.556, 16.483], [8.677, 3.344, 16.056], [4.725, 6.777, 17.977], [3.648, 7.055, 16.328], [4.696, 3.38, 17.93], [0.701, 5.01, 17.581], [9.665, 3.348, 20.07], [0.66, 1.626, 17.47], [3.301, 1.6, 19.794], [11.076, 5.096, 19.592], [1.826, 3.335, 17.692], [3.303, 8.601, 19.796], [5.827, 5.102, 19.606], [9.943, 10.535, 17.838], [11.032, 10.353, 21.543], [8.548, 1.597, 19.791], [4.77, 1.798, 15.772], [8.678, 10.592, 16.164], [4.023, 5.19, 13.518], [9.807, 0.957, 12.574], [5.824, 1.515, 14.125], [3.262, 3.367, 16.202], [5.999, 7.217, 10.966], [9.845, 3.56, 13.735], [10.109, 8.946, 12.066], [4.378, 6.44, 11.707], [2.169, 5.875, 16.675]]}, "notes_on_the_results": {"known_limit": "Where our DFT code holds a lanthanide's 4f shell in the core, it uses pslibrary's PAW files with an added f projector. That projector was set by agreement with VASP, so a repeat in VASP isn't wholly independent. "}, "run_times": ["melt and quench of 2 cells with the learned potential PET-MAD, 64 runs (153 atoms): 1,889 to 3,567 s each on 4 vCPUs (AMD EPYC, Intel Xeon).", "r²SCAN relaxation in our DFT code, 128 runs (153 atoms): 100 to 646 s each on 16 vCPUs (AMD EPYC, Intel Xeon).", "HSE06 single point in our DFT code, 4 runs (153 atoms): 414 to 759 s each on 16 vCPUs (AMD EPYC)."]}